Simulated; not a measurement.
{"formula": "Sr2YGaCr2O7", "space_group": "Ima2", "property": "refractive index and optical absorption", "method": {"name": "r²SCAN+U by independent particles, moved to HSE06's gap, without excitons, local fields, phonons or spin–orbit coupling", "program": "dft", "known_error": "We have no test on magnets, and in our tests on 54 other crystals with direct gaps over 1.2 eV, it missed the refractive index measured below the gap by 3% on average."}, "notes": ["In a magnet one shift for all transitions is crude, and those within an ion's own shell, which colour many such crystals, are missing.", "The onsets share the error of HSE06's gap. In our tests on 44 magnetic insulators of 3d metals, HSE06 missed the measured gap, mostly an edge of absorption, by 0.7 eV on average, and was usually too wide.", "Coordinates of k are in the reciprocal axes of the conventional cell.", "The remaining notes are on the crystal's structure and ground state.", "In our tests on oxides, the gap in r²SCAN with a U missed measured ones by 0.5 eV on average, and was about as often too wide as too narrow.", "r²SCAN+U can choose the wrong magnetic order, or give one to a crystal that really has none."], "structure": {"cell": {"a": 22.565, "b": 5.592, "c": 5.477}, "sites": [["Sr", "8c", 0.1524, 0.0198, 0], ["Y", "4a", 0, 0, 0.0059], ["Ga", "4b", 0.25, 0.5703, 0.9692], ["Cr", "8c", 0.0686, 0.5009, 0.0086], ["O", "4b", 0.25, 0.6297, 0.6281], ["O", "8c", 0.0646, 0.2265, 0.2348], ["O", "8c", 0.0675, 0.7252, 0.2843], ["O", "8c", 0.1757, 0.0473, 0.5298]], "relaxed_in": "r²SCAN+U (U = 1 eV on Cr)", "starting_structure": "a calculated one from the Materials Project"}, "values": {"refractive_index_at_long_wavelengths": 2.09, "electronic_permittivity": 4.35, "refractive_index_at_589_nm": 2.19, "refractive_index_at_589_nm_by_polarisation": {"along a": 2.39, "along b": 2.09, "along c": 2.09}, "birefringence_at_long_wavelengths": 0.176, "birefringence_at_589_nm": 0.302, "abbe_number": 9.4, "onset_of_direct_absorption_at_1_per_μm_eV": 2.77, "onset_above_band_gap_eV": 0.0, "onset_of_direct_absorption_at_10_per_μm_eV": 3.23, "direct_absorption_at_589_nm_per_μm": 0, "efficiency_of_an_ideal_solar_cell_0.5_μm_thick_by_direct_absorption_percent": 7.4}, "ground_state": {"method": "r²SCAN+U", "program": "dft", "energy_above_hull_meV_per_atom": 58, "magnetic_order": "antiferromagnetic"}, "notes_on_the_results": {"notes": ["Every transition is moved up by 0.77 eV, which makes the least direct gap 2.77 eV, as in HSE06. That is also its band gap.", "The transition across r²SCAN+U's least direct gap, at the zone-boundary point k = (1, 0, 0), is allowed: its Kane energy 2|p|²/m is 2.21 eV, as a mean over polarisations (6.6 along a, 0.00 along b and 0.00 along c).", "Some polarisation reaches 1 per μm at 2.77 eV, and at 3.39 eV all of them do, a spread of 0.62 eV. By axis, it is first reached at 2.77 eV along a, 3.38 eV along b and 3.39 eV along c.", "Up to 10 eV, the mean ε₂, smoothed by 0.1 eV, has peaks of 2.5 at 4.0 eV and 4.9 at 9.2 eV.", "Sunlight (AM1.5G) offers 3.3 mA/cm² above the band gap of 2.77 eV, of which a film 500 nm thick on a mirror, with no reflection at its front, absorbs 3.2. With only the radiative loss of a perfect absorber with that gap, a film's efficiency would be 7.4%."]}, "run_times": {"this_property": ["HSE06 single point with band energies (26 atoms, 25 k-points, bands at 6 k-points, spin-polarised): 1.9 min on 16 vCPUs (AMD EPYC).", "r²SCAN+U single point with independent-particle optics (26 atoms, 128 k-points, 64-point k-mesh for the optics, 240 bands, k·p interpolation between the k-points, spin-polarised): 3.4 min on 16 vCPUs (AMD EPYC).", "r²SCAN+U single point with independent-particle optics (26 atoms, 128 k-points, 1 k-point for the optics, 87 empty bands, spin-polarised): 2.4 min on 16 vCPUs (AMD EPYC).", "Together these used 2.0 vCPU-hours."]}}